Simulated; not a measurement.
{"formula": "ZnSnSbAs", "space_group": "Cc", "property": "surface energy and band edges", "of": {"face": "(1 1 -1)", "terminations": ["half a plane of Zn, with As at 0.53 Å and Zn at 1.20 Å beneath it as cut", "half a plane of Zn, with Sb at 0.68 Å beneath it as cut"]}, "method": {"name": "r²SCAN+rVV10 on a slab, with HSE06 for the band edges that are marked so", "program": "dft", "known_error": "We haven't tested such a face's values against measurement."}, "notes": ["The surface stress is rough: in our test on one face of a metal, it went from 0.8 to 1.9 N/m with the mesh and the thickness.", "The cut leaves half of one plane on each side, and a face that ends in a whole plane can have very different values.", "The slab's two sides differ, so its energy and stress are their means, and any pair of numbers is in the order of the terminations.", "The slab is bare and stoichiometric. A learned potential (PET-OMat) chose its cut and starting positions, from which r²SCAN+rVV10 relaxed it, with its middle held. A reconstruction may have been missed.", "The remaining notes are on the crystal's structure and ground state.", "The ground state's two gaps alone don't show whether spin–orbit coupling has inverted the bands.", "With spin–orbit coupling a gap in r²SCAN+rVV10 is usually too narrow, unless the bands are inverted, so it needn't be nearer the real one than the gap without."], "caution": "Some of these results are doubtful; see the notes after them.", "values": {"mean_surface_energy_J_per_m2": 0.79, "ionisation_energy_eV": null, "electron_affinity_eV": null, "mean_tensile_surface_stress_averaged_over_directions_N_per_m": 1.0, "outer_atoms_move_out_from_slab_middle_A": [{"Zn": -0.89}, {"Zn": -1.01}]}, "structure": {"cell": {"a": 8.575, "b": 8.574, "c": 7.418, "beta": 125.18}, "sites": [["Zn", "4a", 0, 0.1393, 0], ["Sn", "4a", 0.025, 0.3851, 0.5], ["Sb", "4a", 0.1249, 0.1114, 0.7507], ["As", "4a", 0.1498, 0.3632, 0.2494]], "relaxed_in": "r²SCAN+rVV10", "starting_structure": "a calculated one from the Open Quantum Materials Database", "slab": {"atoms": 64, "thickness_A": 21.7, "surface_cell": {"a": 6.06, "b": 13.57, "gamma": 89.9}}}, "ground_state": {"method": "r²SCAN+rVV10", "program": "dft", "energy_above_hull_meV_per_atom": 12, "magnetic_order": "none"}, "notes_on_the_results": {"notes": ["Once relaxed, the slab seems to have an electric field inside, which tilts its levels from one face to the other. So its levels are unreliable, and aren't given as values.", "Relaxing forms new Sb–Sb bonds of 2.93 Å.", "It moves Zn atoms by up to 1.1 Å, so the values are of a face that has rearranged, and may no longer end as it was cut.", "The slab has no gap, because its faces have states of their own or charge passes between them. Moments or a larger reconstruction could open a gap and lower the energy.", "The cut breaks 4.9 Zn–Sb (2.63 Å), 2.4 Sn–As (2.64 Å) and 2.4 Zn–As (2.45 to 2.46 Å) bonds per nm², for the two new faces together.", "The values leave out spin–orbit coupling, which takes the crystal's gap from 0.18 to 0.07 eV, and can move both band edges. If it inverts the bands, the real face may have states that cross the gap.", "Another cut of this face, which the learned potential puts about as low or lower, wasn't calculated to the end or failed a check.", "The remaining notes are on the crystal's structure and ground state.", "In r²SCAN+rVV10, a gap as narrow as this crystal's is often half the real one, or less."]}, "run_times": {"this_property": ["The learned potential PET-OMat, first guess at the structure, which DFT may not use (8 atoms): 9 s on 4 vCPUs (AMD EPYC).", "The learned potential PET-OMat, screening and relaxations of candidate slabs, 4 runs (at most 128 atoms): from 42 s (1 face) to 2.8 min (14 faces) on 16 vCPUs, summing to 5.4 min.", "r²SCAN+rVV10 single point, 37 runs: from 15 s (16 atoms, 80 k-points) to 6.5 min (64 atoms, 45 k-points, cell with vacuum) on 16 vCPUs, summing to 70 min.", "r²SCAN+rVV10 single point, 3 runs (8 atoms): from 19 s (150 k-points) to 29 s (140 k-points) on 4 vCPUs (AMD EPYC), summing to 73 s.", "r²SCAN+rVV10 relaxation in a fixed cell, 10 runs (cell with vacuum): from 33 s (24 atoms, 12 k-points, 6 steps) to 5.1 min (64 atoms, 18 k-points, 6 steps) on 16 vCPUs (AMD EPYC), summing to 21 min.", "HSE06 single point with band energies, 2 runs (8 atoms, 75 k-points): 39 s (bands at 3 k-points) and 50 s (bands at 5 k-points) on 16 vCPUs (AMD EPYC).", "r²SCAN+rVV10 single point with band energies (8 atoms, 75 k-points, bands at 1 k-point): 12 s on 4 vCPUs (AMD EPYC).", "r²SCAN+rVV10 single point with band energies, 2 runs (64 atoms, bands at 17 k-points, cell with vacuum): 3.6 min (12 k-points) and 4.1 min (15 k-points) on 16 vCPUs (AMD EPYC).", "HSE06 single point (24 atoms, 12 k-points, cell with vacuum): 17 min on 16 vCPUs (AMD EPYC).", "HSE06 single point, 3 runs (48 atoms, cell with vacuum): from 32 min (6 k-points) to 72 min (8 k-points) on 32 vCPUs (AMD EPYC), summing to 2.4 h.", "Together these used 111 vCPU-hours.", "These runs were for 7 cuts of its faces together."]}}